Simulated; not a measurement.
{"formula": "K2MgSnPo4", "space_group": "I-42m", "property": "spin–orbit splittings at the band edges", "method": {"name": "r²SCAN with spin–orbit coupling", "program": "dft", "known_error": "In our tests on 11 semiconductors with no atom heavier than tellurium, r²SCAN's split-off energies were typically 5% under the measured ones (in Carrier and Wei, arXiv:cond-mat/0403409), while its gaps are usually too narrow, and its spin splittings have had only one test against measurement (Sakano et al., arXiv:1205.3005)."}, "notes": ["The bands, and so the gap, were made self-consistent with spin–orbit coupling, with no atom moved.", "Coordinates of k are in the reciprocal axes of the conventional cell.", "The remaining notes are on the crystal's structure and ground state.", "Nearly all the compounds of Po from which the hull is built are copies of like elements' compounds, so a missing competing phase is likelier than usual.", "The ground state's two gaps alone don't show whether spin–orbit coupling has inverted the bands.", "Without spin–orbit coupling, the gap in r²SCAN+rVV10 of a compound of Pb, Bi or Po can be far wider than the real one, as it is in PbTe and Bi₂Te₃.", "With spin–orbit coupling a gap in r²SCAN+rVV10 is usually too narrow, unless the bands are inverted, so it needn't be nearer the real one than the gap without."], "caution": "Some of these results are doubtful; see the notes after them.", "structure": {"cell": {"a": 8.809, "c": 7.408}, "sites": [["K", "4c", 0, 0.5, 0], ["Mg", "2a", 0, 0, 0], ["Sn", "2b", 0, 0, 0.5], ["Po", "8i", 0.1794, 0.1794, 0.2558]], "relaxed_in": "r²SCAN+rVV10", "starting_structure": "a guess, made by putting other elements into another crystal's structure, with its cell estimated from like compounds, by learned potentials and a fit to DFT's volumes"}, "values": {"r²SCAN_gap_without_the_coupling_eV": 0.82, "r²SCAN_gap_with_the_coupling_eV": 0.39, "valence_top_at": "near k = (0.02, 0.02, 0)", "conduction_bottom_at": "near k = (0.99, 0, 0)", "valence_spin_splitting_meV": 10, "valence_spin_splitting_coefficient_α_eV_Å": 0.24, "conduction_spin_splitting_meV": 2, "conduction_spin_splitting_coefficient_α_eV_Å": 0.16}, "ground_state": {"method": "r²SCAN+rVV10", "program": "dft", "energy_above_hull_meV_per_atom": 0, "magnetic_order": "none"}, "notes_on_the_results": {"notes": ["In so narrow a gap the coupling may have inverted the bands, which this calculation doesn't check.", "Without the coupling, neither edge is a threefold level that lies clear of the other bands, so no split-off energy is given.", "Spins at the valence edge: the band's two branches lie 10 meV apart. The edge lies 0.021 Å⁻¹ from Γ, where time reversal makes them meet, and 2.1 meV higher than the band there. Near Γ they part by 2αk, with a linear coefficient α of 0.24 eV Å across [0 0 1] and next to nothing along it. The spins turn the opposite way to k as k goes round the point, in Dresselhaus's pattern. Their component along any one axis makes up at most 50% of their squared length, with each direction of k weighted by its splitting squared. Rashba's pattern makes up 0% of the spins' squared length, with the same weights.", "Spins at the conduction edge: the band's two branches lie 2.3 meV apart. The edge lies 0.007 Å⁻¹ from the zone-boundary point k = (1, 0, 0), where time reversal makes them meet, and under 1 meV lower than the band there. Near that point they part by 2αk, with a linear coefficient α of 0.16 eV Å across [0 0 1] and next to nothing along it. The spins turn the opposite way to k as k goes round the point, in Dresselhaus's pattern. Their component along any one axis makes up at most 50% of their squared length, with each direction of k weighted by its splitting squared. Rashba's pattern makes up 0% of the spins' squared length, with the same weights."]}, "run_times": {"this_property": ["r²SCAN single point, 2 runs (8 atoms): 9 s (32 k-points) and 16 s (5×5×5 k-mesh) on 4 vCPUs (Intel Xeon).", "r²SCAN single point with band energies, 2 runs (8 atoms, 32 k-points): 14 s (bands at 12 k-points) and 27 s (bands at 38 k-points) on 4 vCPUs (Intel Xeon).", "r²SCAN+SOC single point with band energies (8 atoms, 32 k-points, with a search for the band edges over many further k-points): 1.9 min on 16 vCPUs (Intel Xeon).", "Together these used 35 vCPU-minutes."]}}